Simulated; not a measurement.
{"formula": "V2CS2", "space_group": "R-3m", "property": "relaxed structure and formation energy", "method": {"name": "r²SCAN+rVV10", "program": "dft", "known_error": "On layered crystals in our tests, it missed measured formation enthalpies by 0.08 eV per atom and volumes by 1.9% on average. Its competing phases and elements may have used any of our builds. Put on one zero, their energies agreed within 0.13 meV per atom in nine of ten, but about one magnetic run in fifty ended in another state."}, "notes": ["A learned potential took the relaxation's first steps, and DFT finished it. No distortion of lower symmetry was looked for, except any that an order of spins or orbitals brings, so the crystal may be unstable against one.", "The hull is built from a list of measured and predicted phases of these elements, in the same method. Most of those were relaxed by a learned potential and then loosely by DFT, which in a few left the potential's cell as it was.", "In our tests the cohesive energies of 22 transition metals missed by 0.4 eV per atom on average, and a compound carries its elements' errors in proportion.", "The states at the Fermi level are averaged over about 0.1 eV.", "The formation energy is relative to bcc V, graphite and orthorhombic S₈."], "caution": "Some of these results are doubtful; see the notes after them.", "structure": {"cell": {"a": 3.053, "c": 25.429}, "sites": [["V", "6c", 0, 0, 0.376], ["C", "3a", 0, 0, 0], ["S", "6c", 0, 0, 0.2293]], "relaxed_in": "r²SCAN+rVV10", "before_relaxation": {"source": "a calculated one from the Alexandria database", "space_group": "R-3m", "cell": {"a": 3.063, "c": 27.981}, "sites": [["V", "6c", 0, 0, 0.3723], ["C", "3a", 0, 0, 0], ["S", "6c", 0, 0, 0.2379]]}}, "values": {"formation_energy_eV_per_atom": -0.883, "energy_above_hull_meV_per_atom": 187, "cohesive_energy_eV_per_atom": 5.63, "band_gap_eV": 0.0, "states_at_fermi_level_per_eV_per_atom": 0.31, "unenhanced_sommerfeld_coefficient_mJ_per_K2_per_mol_of_atoms": 0.74, "density_g_per_cm3": 4.32, "volume_Å3_per_atom": 13.69, "magnetic_order": "none", "dimensions_of_bonding": 2, "is_polar": false, "nearest_neighbours_Å": {"V–C": 2.07, "V–S": 2.35}, "neighbours": {"V": "3 C at 2.07 Å, 3 S at 2.35 Å and 3 V at 2.80 Å [VC₃S₃ octahedron, angles 81 to 95°]", "C": "6 V at 2.07 Å", "S": "3 V at 2.35 Å"}, "lowest_mixture_of_other_formulas": [{"formula": "VS", "space_group": "P6_3/mmc", "share_of_atoms": 0.8, "formation_energy_eV_per_atom": -1.338, "structure_is_from": "the Materials Project"}, {"formula": "C", "share_of_atoms": 0.2}], "energy_above_that_mixture_meV_per_atom": 187}, "notes_on_the_results": {"notes": ["Through its 3 C and 3 S, V shares edges with 9 V, and corners with 3 V (V–C–V 180°).", "The strongest bonds, judged by their lengths, form layers, and the shortest contact between those is S–S at 3.64 Å.", "Another structure of this formula, one built by analogy with a form of Ta₂CS₂, in space group P-3m1, lies 3 meV per atom below the crystal, which counts as a tie, and has nearly the same volume.", "No lower state came from starting with parallel or opposed spins."]}, "run_times": {"relaxation_and_ground_state": ["The learned potential PET-OMat, first guess at the structure, which DFT may not use (5 atoms): 10 s on 4 vCPUs (AMD EPYC).", "r²SCAN+rVV10 single point, 8 runs: from 4 s (5 atoms, 128 k-points, spin-polarised) to 7 s (5 atoms, 578 k-points, spin-polarised, light settings) on 4 vCPUs, summing to 42 s.", "r²SCAN+rVV10 single point, 2 runs (10 atoms, 392 k-points, spin-polarised, light settings): 12 to 14 s each on 16 vCPUs (Intel Xeon).", "r²SCAN+rVV10 relaxation, 2 runs (5 atoms, 675 k-points): 10 s (8 steps) and 11 s (2 steps) on 4 vCPUs.", "r²SCAN+rVV10 relaxation (5 atoms, 1,352 k-points, 7 steps): 9 s on 16 vCPUs (AMD EPYC).", "r²SCAN+rVV10 single point with band energies (5 atoms, 784 k-points, bands at 338 k-points): 16 s on 4 vCPUs (Intel Xeon).", "Together these used 15 vCPU-minutes."]}}